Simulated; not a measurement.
{"formula": "DyCu3Ga2", "space_group": "P6/mmm", "property": "plasma frequency and Fermi velocity", "method": {"name": "r²SCAN", "program": "Our DFT code and BoltzTraP2 26.3.1", "known_error": "In our tests on 28 metals, its plasma frequencies missed the measured ones by 13% in the median and were mostly too high, most of all in the magnets Fe and FeSn, at 1.7 and 2.6 times the measured."}, "notes": ["BoltzTraP2 interpolated the bands from 189 irreducible k-points. The sums over the Fermi surface are at 300 K, without spin–orbit coupling. The plasma frequency is Drude's, unscreened. All electrons are taken to have one mean free path λ, which isn't calculated. Correlations that make electrons heavier are left out.", "The remaining notes are on the crystal's structure and ground state.", "A real form can lie above another if it is made at high pressure or temperature. DFT can also misrank two forms, as r²SCAN puts rutile above anatase, and hcp Co above bcc.", "Dy is calculated as trivalent, with its 4f electrons held in the core, so their moment and levels are left out. Its PAW file is pslibrary's, regenerated with an added f projector that was set by agreement with VASP."], "values": {"plasma_frequency_eV": 5.23, "rms_fermi_velocity_1e5_m_per_s": 6.38, "resistivity_times_mean_free_path_1e-16_ohm_m2": 12.1, "lowest_plasma_frequency_eV": 5.01, "highest_plasma_frequency_eV": 5.66, "resistivity_times_mean_free_path_along_best_axis_1e-16_ohm_m2": 11.3, "resistivity_times_mean_free_path_along_worst_axis_1e-16_ohm_m2": 12.5}, "structure": {"cell": {"a": 5.24, "c": 3.925}, "sites": [["Dy", "1a", 0, 0, 0], ["Cu", "3g", 0.5, 0, 0.5], ["Ga", "2c", "1/3", "2/3", 0]], "relaxed_in": "r²SCAN", "starting_structure": "a calculated one from the Materials Project"}, "ground_state": {"method": "r²SCAN", "program": "our DFT code", "energy_above_hull_meV_per_atom": 68, "magnetic_order_without_4f_moments": "none"}, "notes_on_the_results": {"notes": ["The plasma frequency is 5.01 eV in the ab plane and 5.66 along c, with a root mean square of 5.23. On their own k-mesh, these sums have 0.40 states per eV and atom at the Fermi level.", "The resistivity times λ is 12.5 × 10⁻¹⁶ Ω m² in the ab plane and 11.3 along c, with a harmonic mean of 12.1.", "The remaining notes are on the crystal's structure and ground state.", "The crystal lies 68 meV per atom above another structure of this formula, one built by analogy with a form of ErCu₃Ga₂, in space group Cmmm."]}, "run_times": {"this_property": ["Our DFT code, r²SCAN single point with band energies, 3 runs (6 atoms, 640 k-points): from 11 s (bands at 84 k-points) to 19 s (bands at 320 k-points) on 4 vCPUs (AMD EPYC), summing to 44 s.", "BoltzTraP2, band interpolation and Boltzmann transport, 2 runs (6 atoms, 5 bands): 14 s (84 irreducible k-points) and 15 s (189 irreducible k-points) on 4 vCPUs (AMD EPYC).", "Together these used 4.9 vCPU-minutes."]}}